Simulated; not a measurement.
{"subject": "Diffusion of one Au adatom on Rh(111)", "series": ["Adatoms on Rh(111), in which the adatom changes", "Au adatoms on metals' close-packed faces, in which the substrate's metal changes"], "substrate": "The cell has Rh₆₄ and one adatom, in 10.69 × 10.69 Å at 60°, and is 22.1 Å high. It was cut from the fcc crystal (a = 3.780 Å in PBEsol), with close-packed rows along x, and its lowest 32 atoms are held. The clean slab was relaxed in each semilocal method, also from one random shake, which found nothing lower by over 0.02 eV. No other reconstruction was tried, whatever the real face does.", "method": {"PBEsol": "Plane-wave PAW in the DFT code, with a cutoff of 420 eV (the middle of a smooth one), 3 × 3 k-points centred on Γ, Gaussian smearing of 0.15 eV extrapolated to zero, and a dipole correction. Sites and saddles were run without spin, unless a test of each found a lower magnetic state. Each site and saddle is converged to 0.03 eV/Å on DFT's own forces, and each saddle's DFT curvature along its path is negative or nearly zero, unless a doubt says otherwise. Forces had an SCF tolerance of 1e-6 eV an atom, which is looser than the default. Each energy had the default, and the program's search for lower electronic states. In a magnetic slab that search keeps the order of the slab's moments.", "r²SCAN+rVV10": "Converged in the same way at its own lattice constant (+0.2%), with a cutoff of 450 eV. Its points began at PBEsol's, and it had no search of its own for other sites or paths.", "RPBE": "Converged in the same way at its own lattice constant (+1.9%), with a cutoff of 420 eV. Its points began at PBEsol's, and it had no search of its own for other sites or paths.", "search": "The learned potential PET-MAD-S v1.6.0, corrected to this case's 9 PBEsol points, proposed the structures. From 6 unlike places it found 2 sites and traced 2 paths between sites, and 4 exchanges with one surface atom, of which DFT followed the lowest if it came within about 0.6 eV of the hops. Every energy here is DFT's, but which sites a saddle joins, and the stability of each point in other directions, rest on that corrected potential. An exchange that DFT didn't follow can still end far below the adatom's lowest site.", "left_out": "The energies have no zero-point or thermal part, and no spin–orbit coupling. The cell is neutral, and the surface has no defects but those named."}, "known_errors": ["Against 87 measured barriers on flat faces, mostly of metals, r²SCAN+rVV10's median error is 26% (0.08 eV), more often too high than too low, which misses our mark of 20%. Between cases that share an adatom or a substrate and differ by over 0.1 eV, it has the right order in 169 of 186 pairs, with a mean error of 47% of the mean difference. The measurements have errors too, and those of different laboratories sometimes differ severalfold. On the 67 that all three have, the median errors are 25% in r²SCAN+rVV10, 26% in PBEsol and 19% in RPBE.", "Against 26 measured adsorption energies of metal atoms, nearly all on metals, r²SCAN+rVV10's median error is 26% (0.53 eV; always guessing the measured median gives 15%), and it binds too strongly in 21. That misses our mark of 10%.", "A harder search from other starts, begun on another potential, was made for 24 random cases of this sort. It changed none of 31 barriers by over 0.03 eV, and 2 more had a value in only one of the searches. Rearranged structures are only met by chance, and it met one over 0.1 eV below the usual search's lowest in 1 of those cases. In one its lowest site was 1.6 eV (20%) higher.", "In 15 random cases on flat metals, two more layers with a finer k-mesh and more vacuum changed barriers by a mean of 0.01 eV (2% of their mean size) and at most 0.03 eV, and adsorption energies by a mean of 0.04 eV (1% or less of their mean size) and at most 0.14 eV. In 1 case the larger cell gave no barrier. In one more the two cells' lowest sites were unlike structures, 2.8 eV apart.", "In 11 random cases on flat metals, a wider cell changed barriers by a mean of 0.01 eV (3% of their mean size) and at most 0.07 eV, and adsorption energies by a mean of 0.04 eV (1% of their mean size) and at most 0.11 eV. In one more the two cells' lowest sites were unlike structures, 1.1 eV apart."], "meanings": "An adsorption energy is from the clean slab and the free atom, and is negative where the atom binds. A barrier for hopping is the highest saddle on the lowest route that was found from the adatom's lowest site to a copy of it, less that site's energy. A structure counts as rearranged, and not as a site, if an atom of the slab has left its place, or if the adatom lies over 2 Å below where it would touch the slab from above (by covalent radii).", "doubts": ["Some of these results are doubtful; see the notes after them."], "energies_eV": {"barrier for hopping, in the easiest direction": {"PBEsol": 0.139, "r²SCAN+rVV10": 0.131, "RPBE": 0.109}, "adsorption energy": {"PBEsol": -3.373, "r²SCAN+rVV10": -3.466, "RPBE": -2.445}}, "agreement_between_methods": ["The barrier for hopping spans 0.030 eV among these 3 methods, or 24% of their mean size.", "The adsorption energy spans 1.021 eV among these 3 methods, or 33% of their mean size.", "They agree on the sign of each energy that more than one of them gives."], "rates_per_second": {"about": "At 25, 100, 250 and 400 °C, for crossing one copy of that saddle from the site that its barrier counts from, by transition-state theory with no tunnelling or recrossing. Every method takes PBEsol's prefactors, which treat the adatom alone, on a held slab, as a quantum harmonic oscillator. The prefactors haven't been checked against measurements, and an error of 0.1 eV in a barrier changes a rate 49-fold at 25 °C and 5.6-fold at 400 °C.", "hopping, in the easiest direction": {"prefactor": "1.2e12, 1.2e12, 1.2e12, 1.2e12 (from vibrations of 1.5, 1.5 and 3.7 THz at the site, and 2.0 and 3.7 THz across the saddle)", "note": "The barrier is under 3 kT from 250 °C in r²SCAN+rVV10 and RPBE, and from 400 °C in PBEsol. The motion is then no longer by separate hops, and the rate is only a scale.", "PBEsol": "5.2e9, 1.6e10, 5.4e10, 1.1e11", "r²SCAN+rVV10": "7.2e9, 2.0e10, 6.4e10, 1.2e11", "RPBE": "1.7e10, 4.0e10, 1.0e11, 1.8e11", "fastest_over_slowest": "3.2, 2.5, 1.9, 1.7"}}, "routes_in_PBEsol": {"barrier for hopping, in the easiest direction": "Routes of this height span the whole plane. On the corrected potential one of them has 2 moves, of 1.5 and 1.5 Å, and advances by (-2.7, 0.0) Å."}, "sites_and_saddles_in_PBEsol": {"lowest site": {"place": "an fcc hollow (above no atom of the second layer)", "nearest_neighbours_A": "3 Rh at 2.64", "height_over_the_clean_slab's_outermost_atom_A": 2.13, "most_displaced_atom_of_the_slab": "Rh, by 0.04 Å", "adatom's_Bader_charge_e": -0.15, "adatom's_Hirshfeld_moment_muB": 0.0, "change_in_the_work_function_eV": -0.26, "atoms_around_the_adatom_A": "Au 0.00 0.00 0.00; Rh 1.37 -0.79 -2.12; Rh -1.37 -0.79 -2.12; Rh 0.00 1.58 -2.12; Rh 0.00 -3.09 -2.12; Rh 2.68 1.55 -2.12; Rh -2.68 1.55 -2.12"}, "saddle of the hop": {"energy_over_the_lowest_site_eV": 0.139, "place": "a bridge", "nearest_neighbours_A": "2 Rh at 2.58, 1 Rh at 3.08", "height_over_the_clean_slab's_outermost_atom_A": 2.16, "most_displaced_atom_of_the_slab": "Rh, by 0.05 Å", "adatom's_Bader_charge_e": -0.15, "adatom's_Hirshfeld_moment_muB": 0.0, "change_in_the_work_function_eV": -0.25, "adatom's_rough_share_of_the_motion_along_the_path": 0.98, "atoms_around_the_adatom_A": "Au 0.00 0.00 0.00; Rh 0.64 -1.24 -2.17; Rh -0.75 1.17 -2.17; Rh 1.93 1.12 -2.12; Rh -2.06 -1.19 -2.13; Rh 0.61 3.46 -2.16; Rh 3.30 -1.20 -2.16; Rh -3.41 1.13 -2.16; Rh -0.73 -3.52 -2.16"}, "other site 1": {"energy_over_the_lowest_site_eV": 0.057, "place": "an hcp hollow (above an atom of the second layer)", "nearest_neighbours_A": "3 Rh at 2.65", "height_over_the_clean_slab's_outermost_atom_A": 2.15, "most_displaced_atom_of_the_slab": "Rh, by 0.03 Å", "adatom's_Bader_charge_e": -0.14, "adatom's_Hirshfeld_moment_muB": 0.0, "change_in_the_work_function_eV": -0.26, "atoms_around_the_adatom_A": "Au 0.00 0.00 0.00; Rh 0.00 -1.57 -2.13; Rh -1.36 0.79 -2.13; Rh 1.36 0.79 -2.13; Rh -2.68 -1.55 -2.14; Rh 2.68 -1.55 -2.14; Rh 0.00 3.10 -2.14"}}, "clean_surface": {"work_function_eV": {"PBEsol": 5.29, "r²SCAN+rVV10": 5.21, "RPBE": 4.95}, "top_layer's_d_band_centre_from_the_Fermi_level_eV": {"PBEsol": {"Rh": -1.87}}, "largest_Hirshfeld_moment_of_an_atom_muB": {"PBEsol": 0.0, "r²SCAN+rVV10": 0.5, "RPBE": 0.0}}, "free_atom": {"moment_muB": {"PBEsol": 1.0, "r²SCAN+rVV10": 1.0, "RPBE": 1.0}}, "notes_on_the_results": {"doubts": ["The clean slab is magnetic in r²SCAN+rVV10 (up to 0.50 μB on an atom), but not in PBEsol and RPBE. That magnetism may be an error of the functional, which its values then carry."]}, "run_times": ["r²SCAN+rVV10 relaxation of a bulk metal in the DFT code (1 atoms): 9 s on 8 vCPUs (AMD EPYC).", "r²SCAN+rVV10 relaxation of a clean slab (64 atoms): 1,197 s on 16 vCPUs (AMD EPYC).", "PBEsol relaxation of a bulk metal in the DFT code (1 atoms): 8 s on 8 vCPUs (AMD EPYC).", "PBEsol relaxation of a clean slab, 2 runs (64 atoms): 31 to 162 s each on 16 vCPUs (AMD EPYC).", "search for sites and paths on the learned potential PET-MAD-S v1.6.0 (65 atoms): 206 s on 8 vCPUs (AMD EPYC).", "PBEsol single points that steer the search in the DFT code, 2 runs (65 atoms): 59 to 107 s each on 16 vCPUs (AMD EPYC, Intel Xeon Platinum 8488C).", "search for sites and paths on the learned potential PET-MAD-S v1.6.0, corrected to the DFT points so far, 2 runs (65 atoms): 176 to 259 s each on 8 vCPUs (AMD EPYC, Intel Xeon).", "PBEsol points that settle a minimum, and its search for lower states, in the DFT code, 2 runs (65 atoms): 402 to 473 s each on 16 vCPUs (AMD EPYC, Intel Xeon).", "PBEsol points that settle a saddle, and its search for lower states, in the DFT code (65 atoms): 310 s on 16 vCPUs (AMD EPYC).", "PBEsol single point of a clean slab, with the search for lower states, in the DFT code (64 atoms): 168 s on 16 vCPUs (AMD EPYC).", "PBEsol states of a free atom in the DFT code (1 atoms): 10 s on 8 vCPUs (AMD EPYC).", "PBEsol single points for the adatom's vibrations in the DFT code, 2 runs (65 atoms): 215 to 226 s each on 16 vCPUs (AMD EPYC, AMD EPYC 9755).", "r²SCAN+rVV10 single point of a clean slab, with the search for lower states, in the DFT code (64 atoms): 282 s on 16 vCPUs (AMD EPYC).", "r²SCAN+rVV10 states of a free atom in the DFT code (1 atoms): 21 s on 8 vCPUs (AMD EPYC).", "r²SCAN+rVV10 points that settle a minimum, and its search for lower states, in the DFT code, 2 runs (65 atoms): 392 to 554 s each on 16 vCPUs (AMD EPYC, Intel Xeon).", "r²SCAN+rVV10 points that settle a saddle, and its search for lower states, in the DFT code (65 atoms): 1,360 s on 16 vCPUs (Intel Xeon).", "RPBE relaxation of a bulk metal in the DFT code (1 atoms): 8 s on 8 vCPUs (AMD EPYC).", "RPBE relaxation of a clean slab, 2 runs (64 atoms): 42 to 255 s each on 16 vCPUs (AMD EPYC).", "RPBE single point of a clean slab, with the search for lower states, in the DFT code (64 atoms): 211 s on 16 vCPUs (AMD EPYC).", "RPBE states of a free atom in the DFT code (1 atoms): 9 s on 8 vCPUs (AMD EPYC).", "RPBE points that settle a minimum, and its search for lower states, in the DFT code, 2 runs (65 atoms): 493 to 1,006 s each on 16 vCPUs (Intel Xeon).", "RPBE points that settle a saddle, and its search for lower states, in the DFT code (65 atoms): 267 s on 16 vCPUs (AMD EPYC)."]}